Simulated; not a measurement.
{"formula": "KCdPaCl6", "space_group": "P-31c", "property": "electric field gradients and quadrupole couplings", "method": {"name": "r²SCAN+rVV10", "program": "dft", "known_error": "In our tests on 74 crystals, none a known magnet or with a U, 83 quadrupole couplings lay typically 10% from the measured ones, but small ones can be far off, and in four salts with nearly degenerate d orbitals Fe's Mössbauer splittings were mostly 1.6 to 3 times too large."}, "notes": ["The gradients are for atoms at rest. Vzz is the tensor's principal value of largest size. A coupling is the size of eQVzz/h, for the isotope's tabulated quadrupole moment Q (Stone, IAEA, INDC(NDS)-0833, 2021).", "Spin–orbit coupling is left out, which can move the gradients at and beside Pa. In our tests it moved some heavy elements' by next to nothing, and Bi's in Bi₂Se₃ by over half.", "The gradients are those of the magnetic state, whose order, uneven filling of the orbitals or slight distortion can give a site a gradient or an asymmetry that the structure's symmetry forbids. Where it makes a site's atoms differ, the largest is given. An NQR line leaves out the hyperfine field of that order, which would split it.", "The remaining notes are on the crystal's structure and ground state.", "Few compounds of Pa have been made, so a missing competing phase is likelier than usual.", "A partly filled 5f shell has several states in r²SCAN, and a calculation can end in one that is up to 0.1 eV per atom above the lowest, with another gap and another ranking of the magnetic orders.", "r²SCAN puts the filled 5f levels of protactinium too high and the empty ones too low, so the real gap may be much wider than r²SCAN's, as it was by 1.5 to 2 eV in our tests of three dioxides.", "r²SCAN+rVV10 can choose the wrong magnetic order, or give one to a crystal that really has none."], "caution": "The crystal's structure or ground state is in some doubt; see the notes after the results.", "values": {"sites": {"K": {"Vzz_1e21_V_per_m2": 0.82, "asymmetry": 0.0, "isotope": "39K", "quadrupole_coupling_size_MHz": 1.19, "highest_NQR_line_MHz": 0.595}, "Cd": {"Vzz_1e21_V_per_m2": 2.2, "asymmetry": 0.0}, "Pa": {"Vzz_1e21_V_per_m2": null}, "Cl": {"Vzz_1e21_V_per_m2": 5.54, "asymmetry": 0.56, "Vzz_axis": "at 29° to its shortest bond (to Pa)", "isotope": "35Cl", "quadrupole_coupling_size_MHz": 10.9, "highest_NQR_line_MHz": 5.74}}}, "structure": {"cell": {"a": 7.436, "c": 11.594}, "sites": [["K", "2c", "1/3", "2/3", 0.25], ["Cd", "2b", 0, 0, 0], ["Pa", "2d", "2/3", "1/3", 0.25], ["Cl", "12i", 0.0443, 0.3637, 0.6207]], "relaxed_in": "r²SCAN+rVV10", "starting_structure": "a calculated one from the Alexandria database"}, "ground_state": {"method": "r²SCAN+rVV10", "program": "dft", "energy_above_hull_meV_per_atom": 157, "magnetic_order": "ferromagnetic"}, "notes_on_the_results": {"notes": ["In 10²¹ V/m², Vzz comes out as +5.83 (asymmetry 0.00) at Pa. That isn't given as a value, since the f shell may be partly filled, and this calculation can't be relied on for which of its orbitals are filled.", "By Löwdin's projections, Cl's p orbital along the axis of Vzz holds 1.77 electrons, and the two across it 1.85 each on average. These counts move charge from anions to cations, so they compare only between sites with like neighbours, and to about 0.03 electron. In our tests an imbalance of under 0.2 electron followed the gradient poorly.", "The remaining notes are on the crystal's structure and ground state.", "The crystal's relaxation moved far from the starting structure.", "The ground state's moments on protactinium are the spins alone, without the orbital moments that spin–orbit coupling brings. The real moments on protactinium, and their order, may be quite different, or they may vanish."]}, "run_times": {"this_property": ["r²SCAN+rVV10 single point with electric field gradients (18 atoms, 96 k-points, spin-polarised): 44 s on 16 vCPUs (Intel Xeon).", "r²SCAN+rVV10 single point (18 atoms, 96 k-points, spin-polarised): 28 s on 16 vCPUs (AMD EPYC).", "Together these used 19 vCPU-minutes."]}}